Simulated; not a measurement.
{"formula": "YbCrF5", "space_group": "C2/c", "property": "plasma frequency and Fermi velocity", "method": {"name": "r²SCAN+U (U = 1 eV on Cr)", "program": "The DFT code and BoltzTraP2 26.3.1", "known_error": "In our tests on 28 metals, its plasma frequencies missed the measured ones by 13% in the median and were mostly too high, most of all in the magnets Fe and FeSn, at 1.7 and 2.6 times the measured."}, "notes": ["BoltzTraP2 interpolated the bands from 13331 irreducible k-points. The sums over the Fermi surface are at 300 K, without spin–orbit coupling. The plasma frequency is Drude's, unscreened. All electrons are taken to have one mean free path λ, which isn't calculated. Correlations that make electrons heavier are left out.", "These figures depend on the U, and this method can leave a real Mott insulator metallic.", "These are the figures of the magnetic order that is given, and can change much with that order.", "The remaining notes are on the crystal's structure and ground state.", "r²SCAN binds trivalent Yb too weakly, by about 0.6 eV for each Yb atom beyond its usual error, and divalent YbCl₂ by 0.4, in our tests against measurement. It also puts Yb's filled 4f levels too high, which narrows the gap of a compound of divalent Yb or closes it.", "r²SCAN+U can choose the wrong magnetic order, or give one to a crystal that really has none."], "caution": "Some of these results are doubtful; see the notes after them.", "values": {"plasma_frequency_eV": 0.65, "rms_fermi_velocity_1e5_m_per_s": 0.44, "resistivity_times_mean_free_path_1e-16_ohm_m2": 105, "lowest_plasma_frequency_eV": 0.12, "highest_plasma_frequency_eV": 1.11, "resistivity_times_mean_free_path_along_best_axis_1e-16_ohm_m2": 46.8, "resistivity_times_mean_free_path_along_worst_axis_1e-16_ohm_m2": 454}, "structure": {"cell": {"a": 9.045, "b": 6.463, "c": 7.75, "beta": 115.32}, "sites": [["Yb", "4e", 0, 0.4507, 0.25], ["Cr", "4a", 0, 0, 0], ["F", "4e", 0, 0.0913, 0.25], ["F", "8f", 0.0116, 0.3037, 0.969], ["F", "8f", 0.234, 0.0226, 0.6201]], "relaxed_in": "r²SCAN+U (U = 1 eV on Cr)", "starting_structure": "a guess, made by putting other elements into another crystal's structure, and relaxing or resizing it with learned potentials"}, "ground_state": {"method": "r²SCAN+U", "program": "dft", "energy_above_hull_meV_per_atom": 0, "magnetic_order": "antiferromagnetic"}, "notes_on_the_results": {"notes": ["The plasma frequency is 1.11 eV along c, 0.18 normal to the bc plane and 0.12 along b, with a root mean square of 0.65. On their own k-mesh, these sums have 1.25 states per eV and atom at the Fermi level.", "The resistivity times λ is 46.8 × 10⁻¹⁶ Ω m² along c, 203 normal to the bc plane and 454 along b, with a harmonic mean of 105.", "These figures aren't quite converged: between the two densest k-meshes that were used, the lowest, the middle and the highest plasma frequency differ by 0.00, 0.00 and 0.04 eV, and their root mean square by 3%.", "A plasma frequency under 0.2 eV may be mostly the k-mesh's noise.", "Its free electrons move almost only along one direction. Such a metal often opens a gap by a Peierls distortion, which needs a larger cell or less symmetry than the relaxation allows.", "The remaining notes are on the crystal's structure and ground state.", "The lowest calculated mixture of competing phases rests on the fitted energy of Cr, with which that metal's compounds are usually off by 0.1 eV for each of its atoms, and seldom by over 0.3. Alloys and other metal-rich compounds of Cr are left out in r²SCAN+U, and one of them might lower the mixture.", "The crystal comes out as a metal with its U, which suits insulators: a U favours moments, and an order of charges or orbitals that would open a gap can be missed."]}, "run_times": {"this_property": ["r²SCAN+U single point with band energies, with its SCF unconverged, 49 runs (28 atoms, 240 k-points, spin-polarised): from 11 min (bands at 555 k-points) to 36 min (bands at 110 k-points) on 16 vCPUs, summing to 17 h.", "r²SCAN+U single point with band energies, 49 runs (28 atoms, 240 k-points, spin-polarised): from 14 min to 34 min (both of those: bands at 544 k-points) on 32 vCPUs, summing to 17 h.", "BoltzTraP2, band interpolation and Boltzmann transport, 4 runs (28 atoms, 8 bands): from 3 s (110 irreducible k-points) to 19 s (2,245 irreducible k-points) on 4 vCPUs (Intel Xeon), summing to 29 s.", "BoltzTraP2, band interpolation and Boltzmann transport, 2 runs (28 atoms, 8 bands): 92 s (6,532 irreducible k-points) and 7.8 min (13,331 irreducible k-points) on 32 vCPUs (Intel Xeon).", "Together these used 815 vCPU-hours."]}}